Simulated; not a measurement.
{"formula": "Ag5NpO5", "space_group": "C2/m", "property": "band gap", "method": {"name": "HSE06, without phonons or spin–orbit coupling, but for the values that name the coupling", "program": "dft", "known_error": "In our three tests on gaps that end in an empty f level, HSE06 without spin–orbit coupling lay 0 to 1.1 eV above the measured optical gap."}, "notes": ["HSE06's band edges were sought on its k-mesh, at points where the ground state's bands lie at or near their edges, and where its own levels pointed to a narrower gap. So a place that symmetry doesn't fix is usually taken from those bands, and is only rough.", "The change that spin–orbit coupling makes to the gap is from HSE06 made self-consistent with it.", "Coordinates of k are in the reciprocal axes of the conventional cell.", "The remaining notes are on the crystal's structure and ground state.", "r²SCAN puts the filled 5f levels of neptunium too high and the empty ones too low, which can close a gap.", "r²SCAN puts Cu's and Ag's filled d levels too high, so such a compound's gap is typically 0.8 to 1.5 eV too narrow, and can close."], "caution": "Some of these results are doubtful; see the notes after them.", "structure": {"cell": {"a": 9.586, "b": 4.317, "c": 7.738, "beta": 98.05}, "sites": [["Ag", "2a", 0, 0, 0], ["Ag", "4i", 0.3206, 0, 0.132], ["Ag", "4i", 0.3853, 0, 0.795], ["Np", "2c", 0, 0, 0.5], ["O", "2d", 0, 0.5, 0.5], ["O", "4i", 0.1465, 0, 0.3515], ["O", "4i", 0.1421, 0, 0.7122]], "relaxed_in": "r²SCAN", "starting_structure": "a calculated one from the Alexandria database"}, "values": {"band_gap_eV": 0.21, "gap_type": "indirect", "valence_top_at": "near k = (0.02, 0.57, −0.5)", "conduction_bottom_at": "zone-boundary point k = (1, 0, −0.5)", "least_direct_gap_eV": 0.39, "least_direct_gap_at": "zone-boundary point k = (1, 0, −0.5)", "band_gap_with_spin_orbit_eV": 0.22, "least_direct_gap_with_spin_orbit_eV": 0.35}, "ground_state": {"method": "r²SCAN", "program": "dft", "energy_above_hull_meV_per_atom": 78, "band_gap_eV": 0.0, "band_gap_with_spin_orbit_eV": 0.0, "magnetic_order": "none"}, "notes_on_the_results": {"notes": ["In so narrow a gap the coupling may have inverted the bands, which this calculation doesn't check."]}, "run_times": {"this_property": ["HSE06 single point with band energies, 5 runs (11 atoms): from 70 s (81 k-points, bands at 8 k-points) to 5.3 min (98 k-points, bands at 7 k-points) on 16 vCPUs, summing to 13 min.", "HSE06 single point, 2 runs (11 atoms): 69 s (81 k-points) and 81 s (98 k-points) on 16 vCPUs (Intel Xeon).", "HSE06+SOC single point with band energies, 2 runs (11 atoms, 81 k-points): 4.8 min (bands at 2 k-points) and 6.8 min (bands at 5 k-points) on 32 vCPUs (Intel Xeon).", "Together these used 10 vCPU-hours."]}}